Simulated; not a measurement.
{"formula": "KPbInCl6", "space_group": "P-31c", "property": "effective masses", "method": {"name": "r²SCAN+rVV10 without spin–orbit coupling or phonons, as the bare bands' conductivity masses, averaged over each edge's carriers at 300 K", "program": "The DFT code and BoltzTraP2 26.3.1"}, "notes": ["A carrier's mass is the harmonic mean over directions.", "The distance to the next band is the least at one k-point, among the states within 0.1 eV of the edge.", "A density-of-states mass gives the effective density of states at 300 K, and can lie under the conductivity mass where a band isn't parabolic.", "Spin–orbit coupling on its heavy atoms can change the masses markedly.", "Coordinates of k are in the reciprocal axes of the conventional cell.", "The remaining notes are on the crystal's structure and ground state.", "Without spin–orbit coupling, the gap in r²SCAN+rVV10 of a halide of Tl or Pb is typically about 10% too narrow."], "caution": "Some of these results are doubtful; see the notes after them.", "structure": {"cell": {"a": 7.13, "c": 12.487}, "sites": [["K", "2b", 0, 0, 0], ["Pb", "2c", "1/3", "2/3", 0.25], ["In", "2d", "2/3", "1/3", 0.25], ["Cl", "12i", 0.0383, 0.3844, 0.632]], "relaxed_in": "r²SCAN+rVV10", "starting_structure": "a calculated one from the Alexandria database"}, "values": {"electron_mass_mₑ": 3.1, "electron_masses_by_direction_mₑ": {"in the ab plane": 3.2, "along c": 2.9}, "electron_density_of_states_mass_mₑ": 2.7, "effective_density_of_conduction_states_at_300_K_per_cm3": 1.1e+20, "conduction_bottom_at": "Γ", "distance_to_the_next_conduction_band_eV": 0.0, "hole_mass_mₑ": 15, "hole_masses_by_direction_mₑ": {"in the ab plane": 14, "along c": 18}, "hole_density_of_states_mass_mₑ": 18, "effective_density_of_valence_states_at_300_K_per_cm3": 2e+21, "valence_top_at": "near k = (0.39, 0, 0)", "distance_to_the_next_valence_band_eV": 0.0}, "ground_state": {"method": "r²SCAN+rVV10", "program": "dft", "energy_above_hull_meV_per_atom": 33, "magnetic_order": "none"}, "notes_on_the_results": {"notes": ["With spin–orbit coupling the conduction bottom is at A, so the electrons' masses may differ from these."], "on_the_method": {"known_error": "We have no test on bands as narrow as its electrons' and holes', whose masses depend strongly on the functional, and whose real carriers often hop as small polarons."}}, "run_times": {"this_property": ["r²SCAN+rVV10 single point with band energies, 5 runs (18 atoms, 32 k-points): from 7 s (bands at 26 k-points) to 23 s (bands at 320 k-points) on 16 vCPUs, summing to 79 s.", "r²SCAN+rVV10 single point with band energies (18 atoms, 32 k-points, bands at 1 k-point): 21 s on 4 vCPUs (Intel Xeon).", "BoltzTraP2, band interpolation and Boltzmann transport (18 atoms, 4 bands, 108 irreducible k-points): 5 s on 4 vCPUs (Intel Xeon).", "Together these used 23 vCPU-minutes."]}}